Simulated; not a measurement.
{"step": "RuOF4* → RuOF3* + F*", "covered_by": "B*, 24 in the cell, or 23.6 a nm²", "face": "Ru(0001)", "about": "Part of a network of reactions for the thermal atomic layer deposition of Ru on itself. The slab was cut from the crystal at rev-vdW-DF2's lattice (a = 2.711, c = 4.276 Å), and is 6.4 Å thick, with its lowest 50% of atoms held. In rev-vdW-DF2's tests of this slab with Cl, CO and an adatom, a finer k-mesh than the energies' moved an energy of adsorption by up to 0.01 eV (0.5%), a wider cell (where the site was the same) by 0.01 eV (0.6%), and more held layers by 0.07 eV (3.3%), where the percentages are of those energies' mean size.", "method": "Plane-wave PAW DFT in our DFT code. rev-vdW-DF2 made the structures and vibrations, from starts that learned potentials proposed, and r²SCAN+rVV10, optB88-vdW and RPBE are single points on those structures. optB88-vdW is close kin to rev-vdW-DF2, so their agreement shows little. RPBE has no dispersion, so it binds large fragments too weakly, to the slab and to each other. A star marks what is adsorbed. Energies are electronic, with no zero-point energy unless they say so. PET-MAD ran with D3 dispersion. The slab is Ru64, with its lowest 32 atoms held, in a cell of 1.02 nm² by 25 Å, with a dipole correction. Its k-mesh is 2×2 shifted for structures and 3×3 shifted for energies, which are extrapolated from a Gaussian smearing of 0.2 eV. Each energy had a search for lower electronic states. rev-vdW-DF2's also tested for a magnet, and the other methods have spin only where it found one. In a bond or a structure the slab's atoms are marked (s) and the layer's (l), and z is from the slab's highest atom under the layer alone. Atoms count as bonded within 1.22 times the sum of their covalent radii plus 0.1 Å, and hollows of different stacking aren't told apart. Wavenumbers are with the slab held still, so by the reduced mass the stretch of a bond to one of its atoms is too low, by up to about half where that atom is much the lighter. The layer is held still too, so the stretch of a heavy atom's bond to one of its light atoms can be several times too low. The layer serves as the surface. Its atoms stay near their places in the lowest arrangement found in which all touch the slab, and none of the slab's moves by over about 1.8 Å. Each energy is taken against that layer alone. Whatever the equation names is added to the whole layer. Whether such a layer would form, or last at a process's temperature, isn't tested here. Each reactant and product is at its lowest found, in a cell of its own with the whole layer. But RuOF4* was sought by landing the free molecule, so a lower form may lie behind a barrier. A path may pass through such a form, and the values still count from the given one.", "the_layer_alone_in_rev-vdW-DF2": {"copies_by_their_bonds": {"B to 3 Ru": 14, "B to 2 Ru": 7, "B to 1 Ru": 3}, "contacts_of_bonding_length_between_copies": {"B–B": 40}}, "search": "The learned potential PET-MAD began 18 scans and 40 guesses with the bonds half made, and refined the lowest. DFT tried 4 of its lowest paths, and a lower one may exist. Moves between sites are taken to be faster than the step.", "known_errors": ["Against 15 barriers of small molecules on Ru, Rh, Ir and NiAl, derived from measurements (three are those of functionals that match molecular beams, one of them RPBE), the mean absolute error was 0.41 eV (46% of the mean size) in rev-vdW-DF2, 0.50 (55%) in r²SCAN+rVV10, 0.35 (39%) in optB88-vdW and 0.16 (18%) in RPBE. On average rev-vdW-DF2 put the 7 from the gas 0.56 eV (77%) too low, the 5 splittings on the surface 0.29 eV (31%) too low and the 3 recombinations 0.28 eV (22%) too high. In rev-vdW-DF2, 29 differences between them of over 0.2 eV (0.87 on average) were 58% off, and 86% had the right sign. So rev-vdW-DF2 missed our pass mark (0.2 eV and 25%, with differences under 50% off and 85% right in sign). RPBE met it. Trends between faces are barely tested. No measured case had a halogen, a precursor or a large ligand, or was on Mo or a silicide.", "In all 26 whole reactions that were checked against tabulated enthalpies (of metal halides, carbonyls and RuO₄), all four methods put the way from the gaseous precursor to the film too far uphill, by a mean 1.6 to 1.9 eV a molecule (47% to 57% of the mean size). Their spread doesn't show this error, and how it's shared among the steps is unknown.", "That check is of clean faces. Among spectators only two values were checked, water's binding among O on Ru and CO's barrier to burning among O on Rh (with 0.44 of a layer, against the measured 0.5), and the mean absolute error was 0.18 eV (20% of the mean size) in rev-vdW-DF2, 0.33 (37%) in r²SCAN+rVV10, 0.18 (21%) in optB88-vdW and 0.27 (30%) in RPBE. These are too few for a pass.", "A lower arrangement may exist. A fragment that is no step's reactant has seldom had such a start.", "Of 161 random states and tops on covered faces, a search twice as long from another seed found one lower by over 0.1 eV for 29 (18%), by 1.12 eV at most, and only a higher one for 25. It found one for 1 of the 2 that had none.", "In 14 random cases with no spin in the narrower cells, VASP's r²SCAN+rVV10 gave the saddles' heights over their two ends within 0.008 eV of this program's on average (1.0% of their mean size), and 0.04 eV at worst."], "outcome": "The top is a saddle that was converged on DFT's forces, with a negative curvature along its mode. DFT relaxations from its two sides gave the structures before and after it. Those could stop at 0.05 eV/Å, so either may be a shelf and no true minimum.", "top_above_the_reactants_eV": {"covered": {"rev-vdW-DF2": 0.3, "r²SCAN+rVV10": 0.51, "optB88-vdW": 0.21, "RPBE": 0.4, "range": "0.30 eV, 85% of their mean size (0.30 eV without RPBE)"}, "clean": {"rev-vdW-DF2": 0.25, "r²SCAN+rVV10": 0.31, "optB88-vdW": 0.24, "RPBE": 0.14}}, "top_above_the_free_molecule_eV": {"covered": {"rev-vdW-DF2": -4.43, "r²SCAN+rVV10": -5.02, "optB88-vdW": -4.67, "RPBE": -3.32, "range": "1.70 eV, 39% of their mean size (0.59 eV without RPBE)", "signs": "agree"}, "clean": {"rev-vdW-DF2": -4.36, "r²SCAN+rVV10": -5.1, "optB88-vdW": -4.45, "RPBE": -2.84}}, "rise_of_the_top_from_the_clean_face_eV": {"rev-vdW-DF2": -0.07, "r²SCAN+rVV10": 0.07, "optB88-vdW": -0.22, "RPBE": -0.48, "range": "0.55 eV, 262% of their mean size (0.29 eV without RPBE)", "signs": "differ"}, "rates": {"about": "By transition-state theory, at kT/h over the highest in free energy of the top and the two sides, with no tunnelling, diffusion or count of equivalent paths. Where two fragments meet, a constant is per site, and is to be multiplied by both coverages. The adsorbate's atoms vibrate harmonically on a rigid slab, with imaginary modes and those under 50 cm⁻¹ raised to that, which understates the entropy of what is loosely bound. They leave out the layer's own vibrations and the entropy of its arrangements. The products apart have no energy here, so no rise to them is counted.", "°C": [200, 300, 400], "forward": {"rev-vdW-DF2_zero_point_change_to_the_top_eV": 0.0, "rev-vdW-DF2_prefactor_over_the_top_at_300_°C_per_s": "2.9e+12", "log10_rate_constant_per_s": {"rev-vdW-DF2": [9.3, 9.8, 10.2], "r²SCAN+rVV10": [7.1, 8.0, 8.7], "optB88-vdW": [10.2, 10.6, 10.9], "RPBE": [8.2, 8.9, 9.4], "range": [3.1, 2.6, 2.2], "range_without_RPBE": [3.1, 2.6, 2.2]}}, "from_the_gas": {"about": "Of an ideal gas that is trapped at every collision, and then either leaves or takes this step, on 15 sites a nm².", "collisions_per_site_and_s_at_10_Pa": [5800.0, 5300.0, 4900.0], "log10_chance_per_collision": {"rev-vdW-DF2": [0.0, 0.0, 0.0], "r²SCAN+rVV10": [0.0, 0.0, 0.0], "optB88-vdW": [0.0, 0.0, 0.0], "RPBE": [0.0, 0.0, 0.0], "range": [0.0, 0.0, 0.0], "range_without_RPBE": [0.0, 0.0, 0.0]}}}, "in_rev-vdW-DF2": {"apart": {"RuOF4*": "F to 1 B (×2); O to 2 B", "F*": "F to 1 B"}, "along_the_path": {"before": {"eV_against_the_top_on_the_structures_mesh": -0.05, "parting_Ru1–F3_Å": 2.25, "bonded": "F to 1 B (×2); O to 2 B"}, "top": {"eV_against_the_top_on_the_structures_mesh": 0.0, "parting_Ru1–F3_Å": 2.49, "bonded": "F to 1 B (×2); O to 2 B"}, "after": {"eV_against_the_top_on_the_structures_mesh": -1.41, "parting_Ru1–F3_Å": 3.39, "bonded": "Ru to 2 B; F to 1 B (×2); O to 2 B"}}, "at_the_top": {"bonds_to_the_slab_Å": {"F3–B(l)": [1.42], "F5–B(l)": [1.44], "O6–B(l)": [1.46, 1.48]}, "own_bonds_Å": {"Ru1–F2": 1.86, "Ru1–F4": 1.88, "Ru1–F5": 2.18, "Ru1–O6": 2.04}, "bader_charge_e": -2.52, "bader_charges_e": {"Ru1": 1.55, "F2": -0.51, "F3": -0.82, "F4": -0.55, "F5": -0.78, "O6": -1.4}, "work_function_eV": {"the_layer_alone": 5.31, "with_it": 6.06}, "moment_of_the_cell_μB": 1.15, "wavenumbers_cm-1": "39i 40 73 98 124 137 166 180 215 239 335 487 560 595 605 607 623 649", "structure_Å": "Ru1 0.00 0.00 4.16; F2 -1.44 0.38 5.28; F3 1.66 -1.72 3.45; F4 1.13 1.41 4.67; F5 -1.08 -1.81 3.60; O6 -0.92 0.84 2.54; B(l) 1.68 -1.25 2.12; B(l) -1.38 -1.75 2.19; B(l) 0.17 1.49 1.81; B(l) -1.22 -0.16 1.51"}}, "notes": ["RuOF4* is bound differently on the clean face (Ru to 3 Ru; F to 1 Ru (×3); O to 2 Ru), so the two faces' values are of unlike states.", "RuOF4* is taken as it lands from the gas, with no full bond from its Ru to the slab. A form with one may be much lower, and may be the one in which it lands on another face.", "The two faces' tops are bound in unlike ways, so their difference includes a change of path."], "doubts": ["Some of these results are doubtful; see the notes after them."], "notes_on_the_results": {"doubts": ["On PET-MAD 27 of 112 starts of RuOF4* broke up, so it may split as it lands. Its state is only the lowest that stayed whole.", "F* moves an atom of the slab or the layer by 1.22 Å, so it doesn't simply lie on the face as that was cut."]}, "run_times": ["a search for a fragment's layers with the learned potential PET-MAD (88 atoms): 1,464 s on 16 vCPUs (AMD EPYC).", "anneals by molecular dynamics, and relaxations with a learned potential, and not DFT (88 atoms): 87 s on one shared H100.", "relaxations with a learned potential, and not DFT (88 atoms): 2 s on one shared H100.", "rev-vdW-DF2 relaxation of a slab in our DFT code, 5 runs (88 atoms): 61 to 197 s each on 16 vCPUs (AMD EPYC, Intel Xeon).", "rev-vdW-DF2 single point on a slab in our DFT code, with a search for lower electronic states, 4 runs (88 to 94 atoms): 57 to 1,674 s each on 16 vCPUs (AMD EPYC, Intel Xeon).", "a search for a fragment's poses with the learned potential PET-MAD (94 atoms): 1,793 s on 16 vCPUs (AMD EPYC).", "a search for a step's saddles with the learned potential PET-MAD (94 atoms): 2,164 s on 16 vCPUs (Intel Xeon).", "rev-vdW-DF2 search for a saddle and its ends in our DFT code, with the learned potential PET-MAD choosing the steps (94 atoms): 4,379 s on 16 vCPUs (AMD EPYC).", "r²SCAN+rVV10 single point on a slab in our DFT code, with a search for lower electronic states, 2 runs (88 to 94 atoms): 493 to 1,085 s each on 16 vCPUs (Intel Xeon).", "optB88-vdW single point on a slab in our DFT code, with a search for lower electronic states, 2 runs (88 to 94 atoms): 52 to 394 s each on 16 vCPUs (AMD EPYC, Intel Xeon).", "RPBE single point on a slab in our DFT code, with a search for lower electronic states, 2 runs (88 to 94 atoms): 123 to 911 s each on 16 vCPUs (Intel Xeon).", "rev-vdW-DF2 force constants of an adsorbate by finite differences in our DFT code (94 atoms): 1,130 s on 16 vCPUs (AMD EPYC)."]}